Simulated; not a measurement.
{"formula": "Ni5RhGa2", "space_group": "Pbam", "property": "relaxed structure and formation energy", "method": {"name": "r²SCAN", "program": "dft", "known_error": "On magnetic metals in our tests, it missed measured formation enthalpies by 0.08 eV per atom and volumes by 2% on average. Its competing phases and elements may have used any of our builds. Put on one zero, their energies agreed within 0.13 meV per atom in nine of ten, but about one magnetic run in fifty ended in another state."}, "notes": ["A learned potential took the relaxation's first steps, and DFT finished it. No distortion of lower symmetry was looked for, except any that an order of spins or orbitals brings, so the crystal may be unstable against one.", "The hull is built from a list of measured and predicted phases of these elements, in the same method. Most of those were relaxed by a learned potential and then loosely by DFT, which in a few left the potential's cell as it was.", "In our tests the cohesive energies of 22 transition metals missed by 0.4 eV per atom on average, and a compound carries its elements' errors in proportion.", "The states at the Fermi level are averaged over about 0.1 eV.", "A label such as Ni1 counts that element's sites, in the structure's order.", "The formation energy is relative to ferromagnetic fcc Ni, fcc Rh and α-Ga.", "Our list of phases has no other structure of this formula, so none was compared.", "r²SCAN can give a metal moments that are too large, or that the real one lacks, and can choose the wrong order."], "values": {"formation_energy_eV_per_atom": -0.277, "energy_above_hull_meV_per_atom": 47, "cohesive_energy_eV_per_atom": 4.57, "band_gap_eV": 0.0, "states_at_fermi_level_per_eV_per_atom": 0.59, "unenhanced_sommerfeld_coefficient_mJ_per_K2_per_mol_of_atoms": 1.38, "density_g_per_cm3": 9.56, "volume_Å3_per_atom": 11.63, "magnetic_order": "ferromagnetic", "kind_of_order_is_decided_in_this_method": true, "net_moment_μB_per_formula_unit": 2.43, "dimensions_of_bonding": 3, "is_polar": false, "nearest_neighbours_Å": {"Ni–Ga": 2.47, "Ni–Ni": 2.49, "Rh–Ga": 2.53}, "neighbours": {"Ni1": "6 Ni (4 at 2.51 and 2 at 2.53 Å), 4 Ga at 2.56 Å and 2 Rh at 2.57 Å [cuboctahedron]", "Ni2": "4 Ga (2 at 2.47 and 2 at 2.57 Å), 7 Ni (2 at 2.49, 3 at 2.53 and 2 at 2.57 Å) and 1 Rh at 2.60 Å [cuboctahedron]", "Ni3": "6 Ni (2 at 2.49, 2 at 2.51 and 2 at 2.53 Å), 4 Ga (1 at 2.50, 1 at 2.51 and 2 at 2.63 Å) and 2 Rh at 2.60 Å [cuboctahedron]", "Rh": "4 Ga at 2.53 Å and 8 Ni (2 at 2.57 and 6 at 2.60 Å) [cuboctahedron]", "Ga": "10 Ni at 2.47 to 2.63 Å and 2 Rh at 2.53 Å [cuboctahedron]"}, "shortest_distances_of_other_pairs_Å": {"Rh–Rh": 3.53, "Ga–Ga": 3.53}, "lowest_mixture_of_other_formulas": [{"formula": "Ni3Ga", "space_group": "Pm-3m", "share_of_atoms": 0.583, "formation_energy_eV_per_atom": -0.278, "structure_is_from": "the Materials Project"}, {"formula": "NiRh6Ga5", "space_group": "Immm", "share_of_atoms": 0.25, "formation_energy_eV_per_atom": -0.647, "structure_is_from": "Alexandria"}, {"formula": "Ni", "share_of_atoms": 0.167}], "energy_above_that_mixture_meV_per_atom": 47}, "structure": {"cell": {"a": 5.139, "b": 10.252, "c": 3.531}, "sites": [["Ni", "2a", 0, 0, 0], ["Ni", "4g", 0.0177, 0.2466, 0], ["Ni", "4h", 0.2331, 0.8707, 0.5], ["Rh", "2c", 0, 0.5, 0], ["Ga", "4h", 0.2451, 0.6271, 0.5]], "relaxed_in": "r²SCAN", "before_relaxation": {"source": "a calculated one from the Alexandria database", "space_group": "Pbam", "cell": {"a": 5.185, "b": 10.344, "c": 3.589}, "sites": [["Ni", "2a", 0, 0, 0], ["Ni", "4g", 0.0143, 0.2468, 0], ["Ni", "4h", 0.2363, 0.8712, 0.5], ["Rh", "2c", 0, 0.5, 0], ["Ga", "4h", 0.2478, 0.6272, 0.5]]}}, "run_times": {"relaxation_and_ground_state": ["The learned potential PET-OMat, first guess at the structure, which DFT may not use (16 atoms): 8 s on 4 vCPUs (Intel Xeon).", "r²SCAN single point, 2 runs (16 atoms): 34 s (180 k-points, light settings) and 35 s (60 k-points, spin-polarised) on 4 vCPUs (Intel Xeon).", "r²SCAN single point, 38 runs (spin-polarised): from 8 s (16 atoms, 180 k-points, light settings) to 57 s (32 atoms, 96 k-points, light settings) on 16 vCPUs, summing to 17 min.", "r²SCAN relaxation, 2 runs (16 atoms, spin-polarised): 44 s (216 k-points, 6 steps) and 68 s (480 k-points, 5 steps) on 16 vCPUs.", "r²SCAN single point, 3 runs (16 atoms, 180 k-points, spin-polarised, light settings): 48 s to 4.2 min each on 16 vCPUs, summing to 5.9 min.", "r²SCAN single point with band energies (16 atoms, 480 k-points, bands at 228 k-points, spin-polarised): 1.9 min on 16 vCPUs (Intel Xeon).", "Together these used 7.3 vCPU-hours."]}}